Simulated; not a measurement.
{"series": "Ga on the P site of In₀.₅Ga₀.₅P in a stack of In₀.₅Ga₀.₅P on GaAs(001), by its depth at interface 1, the (001) interface of GaAs under In₀.₅Ga₀.₅P", "what_changes": "its depth, and with it the local bonds and strain, and the potential of any built-in field, which in a glass is an accident of this small cell", "about": "These values are gathered from the members' own records, and the series may have further members that aren't given here. A pair of members is compared in the methods that have both. The methods disagree on it if two put it in opposite orders, each by more than any stated margin, and it's otherwise too close to tell if one is within that margin. Signs are counted likewise. A percentage is null where the mean size is within the margin. Agreement between methods doesn't show that they're right.", "quantities": [{"quantity": "the level +2/+1, in eV over the valence edge of GaAs", "methods_and_checks": ["Plane-wave PAW DFT, with waves that fade out about a cutoff of 510 eV and end at 561, the one k-point (¼, ¼, ¼) and 0.01 eV of Gaussian smearing. The meta-GGA r²SCAN and the screened hybrid HSE06 each relaxed all the atoms, at a fixed lattice. Each cell is a periodic stack of 200 to 350 atoms or so, and a charge's images are corrected for in a model of layered dielectrics. Each charge has the lowest form that a search found near that site with the charge kept at the defect. Where a level lies outside the stack's gap, one of its charges is only metastable, and may lie several eV over a form that gives its carrier to the bands. A layer's band edges are calculated apart, in the same functional on a k-mesh, and lined up by the potential at its inner atoms. They are the bulk material's, and lack a thin layer's confinement, though a monolayer's are those of the lone sheet. A crystal's have r²SCAN's shift from spin–orbit coupling, which nothing else has, and a glass's lie in the tails of its bands. Against 10 measured levels of dangling bonds at Si and SiC under SiO₂, HSE06 was 0.58 eV off on average (28% of the gap). That failed our check, as it did no better between like cases than predicting no change. On Si its +1/0 levels were on average 0.31 eV too low (28%), and its 0/−1 levels 0.13 eV too high (12%). On SiC those of a C adatom over a second-layer C, which may not be the measured centre, were 2.01 eV too high (62%). Against 46 measured levels of main-group defects in bulk crystals, placed in the middle of such stacks' channels, HSE06 gave a value for 43, and was 0.13 eV off on average (7% of the gap). That missed our marks, but beat predicting no change between like cases. Against 24 measured levels of transition metals placed likewise, HSE06 was 0.18 eV off on average (13% of the gap). That passed our check. Against 7 measured valence offsets of heterojunctions, HSE06 was 0.12 eV off on average (23% of their size). That missed our marks, but beat predicting no change between like cases. HSE06's isotropic hyperfine couplings were a median of 22% from 9 measured ones. That missed our marks, but beat predicting no change between like cases."], "members": [{"member": "0.6 Å into the In₀.₅Ga₀.₅P from interface 1, the (001) interface of GaAs under In₀.₅Ga₀.₅P (at P105, which was bonded to three Ga and one In)", "note": "A cell of twice the area moves HSE06's energy of charge +2 by +0.21 eV and +1 by +0.17 eV, so the values aren't converged to better than that.", "HSE06": -0.24, "HISS": -0.19, "TASK": -0.45}, {"member": "3.5 Å into the In₀.₅Ga₀.₅P from interface 1, the (001) interface of GaAs under In₀.₅Ga₀.₅P (at P125, which was bonded to two Ga and two In)", "HSE06": -0.32, "HISS": -0.32, "TASK": -0.44}, {"member": "6.3 Å into the In₀.₅Ga₀.₅P from interface 1, the (001) interface of GaAs under In₀.₅Ga₀.₅P (at P137, which was bonded to two Ga and two In)", "HSE06": -0.34, "HISS": -0.33, "TASK": -0.42}], "agreement": {"margin": 0.05, "HISS against HSE06": {"on_each_member's_sign": {"agree": 3, "disagree": 0}, "on_each_pair's_order": {"agree": 2, "disagree": 0, "too_close_to_tell": 1}, "mean_difference": 0.02, "mean_absolute_difference_as_percent_of_the_mean_size": 6.7, "mean_absolute_difference_in_changes_between_members_as_percent_of_their_mean_size": 50.0}, "TASK against HSE06": {"on_each_member's_sign": {"agree": 3, "disagree": 0}, "on_each_pair's_order": {"agree": 0, "disagree": 0, "too_close_to_tell": 3}, "mean_difference": -0.137, "mean_absolute_difference_as_percent_of_the_mean_size": 45.6, "mean_absolute_difference_in_changes_between_members_as_percent_of_their_mean_size": 130.0}}}, {"quantity": "the level +1/0, in eV over the valence edge of GaAs", "methods_and_checks": ["Plane-wave PAW DFT, with waves that fade out about a cutoff of 510 eV and end at 561, the one k-point (¼, ¼, ¼) and 0.01 eV of Gaussian smearing. The meta-GGA r²SCAN and the screened hybrid HSE06 each relaxed all the atoms, at a fixed lattice. Each cell is a periodic stack of 200 to 350 atoms or so, and a charge's images are corrected for in a model of layered dielectrics. Each charge has the lowest form that a search found near that site with the charge kept at the defect. Where a level lies outside the stack's gap, one of its charges is only metastable, and may lie several eV over a form that gives its carrier to the bands. A layer's band edges are calculated apart, in the same functional on a k-mesh, and lined up by the potential at its inner atoms. They are the bulk material's, and lack a thin layer's confinement, though a monolayer's are those of the lone sheet. A crystal's have r²SCAN's shift from spin–orbit coupling, which nothing else has, and a glass's lie in the tails of its bands. Against 10 measured levels of dangling bonds at Si and SiC under SiO₂, HSE06 was 0.58 eV off on average (28% of the gap). That failed our check, as it did no better between like cases than predicting no change. On Si its +1/0 levels were on average 0.31 eV too low (28%), and its 0/−1 levels 0.13 eV too high (12%). On SiC those of a C adatom over a second-layer C, which may not be the measured centre, were 2.01 eV too high (62%). Against 46 measured levels of main-group defects in bulk crystals, placed in the middle of such stacks' channels, HSE06 gave a value for 43, and was 0.13 eV off on average (7% of the gap). That missed our marks, but beat predicting no change between like cases. Against 24 measured levels of transition metals placed likewise, HSE06 was 0.18 eV off on average (13% of the gap). That passed our check. Against 7 measured valence offsets of heterojunctions, HSE06 was 0.12 eV off on average (23% of their size). That missed our marks, but beat predicting no change between like cases. HSE06's isotropic hyperfine couplings were a median of 22% from 9 measured ones. That missed our marks, but beat predicting no change between like cases."], "members": [{"member": "0.6 Å into the In₀.₅Ga₀.₅P from interface 1, the (001) interface of GaAs under In₀.₅Ga₀.₅P (at P105, which was bonded to three Ga and one In)", "note": "A cell of twice the area moves HSE06's energy of charge +2 by +0.21 eV and +1 by +0.17 eV, so the values aren't converged to better than that.", "HSE06": 0.01, "HISS": 0.09, "TASK": -0.14, "r²SCAN": -0.13}, {"member": "3.5 Å into the In₀.₅Ga₀.₅P from interface 1, the (001) interface of GaAs under In₀.₅Ga₀.₅P (at P125, which was bonded to two Ga and two In)", "HSE06": -0.05, "HISS": 0.06, "TASK": -0.18, "r²SCAN": -0.17}, {"member": "6.3 Å into the In₀.₅Ga₀.₅P from interface 1, the (001) interface of GaAs under In₀.₅Ga₀.₅P (at P137, which was bonded to two Ga and two In)", "HSE06": -0.09, "HISS": 0.02, "TASK": -0.21, "r²SCAN": -0.21}], "agreement": {"margin": 0.05, "HISS against HSE06": {"on_each_member's_sign": {"agree": 0, "disagree": 0, "too_close_to_tell": 3}, "on_each_pair's_order": {"agree": 1, "disagree": 0, "too_close_to_tell": 2}, "mean_difference": 0.1, "mean_absolute_difference_as_percent_of_the_mean_size": null, "mean_absolute_difference_in_changes_between_members_as_percent_of_their_mean_size": 30.0}, "TASK against HSE06": {"on_each_member's_sign": {"agree": 1, "disagree": 0, "too_close_to_tell": 2}, "on_each_pair's_order": {"agree": 1, "disagree": 0, "too_close_to_tell": 2}, "mean_difference": -0.133, "mean_absolute_difference_as_percent_of_the_mean_size": null, "mean_absolute_difference_in_changes_between_members_as_percent_of_their_mean_size": 30.0}, "r²SCAN against HSE06": {"on_each_member's_sign": {"agree": 1, "disagree": 0, "too_close_to_tell": 2}, "on_each_pair's_order": {"agree": 1, "disagree": 0, "too_close_to_tell": 2}, "mean_difference": -0.127, "mean_absolute_difference_as_percent_of_the_mean_size": null, "mean_absolute_difference_in_changes_between_members_as_percent_of_their_mean_size": 20.0}}}, {"quantity": "the level 0/−1, in eV over the valence edge of GaAs", "methods_and_checks": ["Plane-wave PAW DFT, with waves that fade out about a cutoff of 510 eV and end at 561, the one k-point (¼, ¼, ¼) and 0.01 eV of Gaussian smearing. The meta-GGA r²SCAN and the screened hybrid HSE06 each relaxed all the atoms, at a fixed lattice. Each cell is a periodic stack of 200 to 350 atoms or so, and a charge's images are corrected for in a model of layered dielectrics. Each charge has the lowest form that a search found near that site with the charge kept at the defect. Where a level lies outside the stack's gap, one of its charges is only metastable, and may lie several eV over a form that gives its carrier to the bands. A layer's band edges are calculated apart, in the same functional on a k-mesh, and lined up by the potential at its inner atoms. They are the bulk material's, and lack a thin layer's confinement, though a monolayer's are those of the lone sheet. A crystal's have r²SCAN's shift from spin–orbit coupling, which nothing else has, and a glass's lie in the tails of its bands. Against 10 measured levels of dangling bonds at Si and SiC under SiO₂, HSE06 was 0.58 eV off on average (28% of the gap). That failed our check, as it did no better between like cases than predicting no change. On Si its +1/0 levels were on average 0.31 eV too low (28%), and its 0/−1 levels 0.13 eV too high (12%). On SiC those of a C adatom over a second-layer C, which may not be the measured centre, were 2.01 eV too high (62%). Against 46 measured levels of main-group defects in bulk crystals, placed in the middle of such stacks' channels, HSE06 gave a value for 43, and was 0.13 eV off on average (7% of the gap). That missed our marks, but beat predicting no change between like cases. Against 24 measured levels of transition metals placed likewise, HSE06 was 0.18 eV off on average (13% of the gap). That passed our check. Against 7 measured valence offsets of heterojunctions, HSE06 was 0.12 eV off on average (23% of their size). That missed our marks, but beat predicting no change between like cases. HSE06's isotropic hyperfine couplings were a median of 22% from 9 measured ones. That missed our marks, but beat predicting no change between like cases."], "members": [{"member": "0.6 Å into the In₀.₅Ga₀.₅P from interface 1, the (001) interface of GaAs under In₀.₅Ga₀.₅P (at P105, which was bonded to three Ga and one In)", "note": "A cell of twice the area moves HSE06's energy of charge +2 by +0.21 eV and +1 by +0.17 eV, so the values aren't converged to better than that.", "HSE06": 0.5, "HISS": 0.61, "TASK": 0.37, "r²SCAN": 0.27}, {"member": "3.5 Å into the In₀.₅Ga₀.₅P from interface 1, the (001) interface of GaAs under In₀.₅Ga₀.₅P (at P125, which was bonded to two Ga and two In)", "HSE06": 0.51, "HISS": 0.6, "TASK": 0.36, "r²SCAN": 0.26}, {"member": "6.3 Å into the In₀.₅Ga₀.₅P from interface 1, the (001) interface of GaAs under In₀.₅Ga₀.₅P (at P137, which was bonded to two Ga and two In)", "HSE06": 0.54, "HISS": 0.63, "TASK": 0.39, "r²SCAN": 0.29}], "agreement": {"margin": 0.05, "HISS against HSE06": {"on_each_member's_sign": {"agree": 3, "disagree": 0}, "on_each_pair's_order": {"agree": 0, "disagree": 0, "too_close_to_tell": 3}, "mean_difference": 0.0967, "mean_absolute_difference_as_percent_of_the_mean_size": 18.7, "mean_absolute_difference_in_changes_between_members_as_percent_of_their_mean_size": null}, "TASK against HSE06": {"on_each_member's_sign": {"agree": 3, "disagree": 0}, "on_each_pair's_order": {"agree": 0, "disagree": 0, "too_close_to_tell": 3}, "mean_difference": -0.143, "mean_absolute_difference_as_percent_of_the_mean_size": 27.7, "mean_absolute_difference_in_changes_between_members_as_percent_of_their_mean_size": null}, "r²SCAN against HSE06": {"on_each_member's_sign": {"agree": 3, "disagree": 0}, "on_each_pair's_order": {"agree": 0, "disagree": 0, "too_close_to_tell": 3}, "mean_difference": -0.243, "mean_absolute_difference_as_percent_of_the_mean_size": 47.1, "mean_absolute_difference_in_changes_between_members_as_percent_of_their_mean_size": null}}}, {"quantity": "the level −1/−2, in eV over the valence edge of GaAs", "methods_and_checks": ["Plane-wave PAW DFT, with waves that fade out about a cutoff of 510 eV and end at 561, the one k-point (¼, ¼, ¼) and 0.01 eV of Gaussian smearing. The meta-GGA r²SCAN and the screened hybrid HSE06 each relaxed all the atoms, at a fixed lattice. Each cell is a periodic stack of 200 to 350 atoms or so, and a charge's images are corrected for in a model of layered dielectrics. Each charge has the lowest form that a search found near that site with the charge kept at the defect. Where a level lies outside the stack's gap, one of its charges is only metastable, and may lie several eV over a form that gives its carrier to the bands. A layer's band edges are calculated apart, in the same functional on a k-mesh, and lined up by the potential at its inner atoms. They are the bulk material's, and lack a thin layer's confinement, though a monolayer's are those of the lone sheet. A crystal's have r²SCAN's shift from spin–orbit coupling, which nothing else has, and a glass's lie in the tails of its bands. Against 10 measured levels of dangling bonds at Si and SiC under SiO₂, HSE06 was 0.58 eV off on average (28% of the gap). That failed our check, as it did no better between like cases than predicting no change. On Si its +1/0 levels were on average 0.31 eV too low (28%), and its 0/−1 levels 0.13 eV too high (12%). On SiC those of a C adatom over a second-layer C, which may not be the measured centre, were 2.01 eV too high (62%). Against 46 measured levels of main-group defects in bulk crystals, placed in the middle of such stacks' channels, HSE06 gave a value for 43, and was 0.13 eV off on average (7% of the gap). That missed our marks, but beat predicting no change between like cases. Against 24 measured levels of transition metals placed likewise, HSE06 was 0.18 eV off on average (13% of the gap). That passed our check. Against 7 measured valence offsets of heterojunctions, HSE06 was 0.12 eV off on average (23% of their size). That missed our marks, but beat predicting no change between like cases. HSE06's isotropic hyperfine couplings were a median of 22% from 9 measured ones. That missed our marks, but beat predicting no change between like cases."], "members": [{"member": "0.6 Å into the In₀.₅Ga₀.₅P from interface 1, the (001) interface of GaAs under In₀.₅Ga₀.₅P (at P105, which was bonded to three Ga and one In)", "note": "A cell of twice the area moves HSE06's energy of charge +2 by +0.21 eV and +1 by +0.17 eV, so the values aren't converged to better than that.", "HSE06": 0.93, "HISS": 1.11, "TASK": 0.91, "r²SCAN": 0.73}, {"member": "3.5 Å into the In₀.₅Ga₀.₅P from interface 1, the (001) interface of GaAs under In₀.₅Ga₀.₅P (at P125, which was bonded to two Ga and two In)", "HSE06": 0.93, "HISS": 1.1, "TASK": 0.89, "r²SCAN": 0.71}, {"member": "6.3 Å into the In₀.₅Ga₀.₅P from interface 1, the (001) interface of GaAs under In₀.₅Ga₀.₅P (at P137, which was bonded to two Ga and two In)", "HSE06": 0.95, "HISS": 1.12, "TASK": 0.91, "r²SCAN": 0.74}], "agreement": {"margin": 0.05, "HISS against HSE06": {"on_each_member's_sign": {"agree": 3, "disagree": 0}, "on_each_pair's_order": {"agree": 0, "disagree": 0, "too_close_to_tell": 3}, "mean_difference": 0.173, "mean_absolute_difference_as_percent_of_the_mean_size": 18.5, "mean_absolute_difference_in_changes_between_members_as_percent_of_their_mean_size": null}, "TASK against HSE06": {"on_each_member's_sign": {"agree": 3, "disagree": 0}, "on_each_pair's_order": {"agree": 0, "disagree": 0, "too_close_to_tell": 3}, "mean_difference": -0.0333, "mean_absolute_difference_as_percent_of_the_mean_size": 3.6, "mean_absolute_difference_in_changes_between_members_as_percent_of_their_mean_size": null}, "r²SCAN against HSE06": {"on_each_member's_sign": {"agree": 3, "disagree": 0}, "on_each_pair's_order": {"agree": 0, "disagree": 0, "too_close_to_tell": 3}, "mean_difference": -0.21, "mean_absolute_difference_as_percent_of_the_mean_size": 22.4, "mean_absolute_difference_in_changes_between_members_as_percent_of_their_mean_size": null}}}, {"quantity": "the formation energy of charge +2, in eV, with atoms exchanged with their elements and the Fermi level at the valence edge of GaAs", "methods_and_checks": ["Plane-wave PAW DFT, with waves that fade out about a cutoff of 510 eV and end at 561, the one k-point (¼, ¼, ¼) and 0.01 eV of Gaussian smearing. The meta-GGA r²SCAN and the screened hybrid HSE06 each relaxed all the atoms, at a fixed lattice. Each cell is a periodic stack of 200 to 350 atoms or so, and a charge's images are corrected for in a model of layered dielectrics. Each charge has the lowest form that a search found near that site with the charge kept at the defect. Where a level lies outside the stack's gap, one of its charges is only metastable, and may lie several eV over a form that gives its carrier to the bands. A layer's band edges are calculated apart, in the same functional on a k-mesh, and lined up by the potential at its inner atoms. They are the bulk material's, and lack a thin layer's confinement, though a monolayer's are those of the lone sheet. A crystal's have r²SCAN's shift from spin–orbit coupling, which nothing else has, and a glass's lie in the tails of its bands. Against 10 measured levels of dangling bonds at Si and SiC under SiO₂, HSE06 was 0.58 eV off on average (28% of the gap). That failed our check, as it did no better between like cases than predicting no change. On Si its +1/0 levels were on average 0.31 eV too low (28%), and its 0/−1 levels 0.13 eV too high (12%). On SiC those of a C adatom over a second-layer C, which may not be the measured centre, were 2.01 eV too high (62%). Against 46 measured levels of main-group defects in bulk crystals, placed in the middle of such stacks' channels, HSE06 gave a value for 43, and was 0.13 eV off on average (7% of the gap). That missed our marks, but beat predicting no change between like cases. Against 24 measured levels of transition metals placed likewise, HSE06 was 0.18 eV off on average (13% of the gap). That passed our check. Against 7 measured valence offsets of heterojunctions, HSE06 was 0.12 eV off on average (23% of their size). That missed our marks, but beat predicting no change between like cases. HSE06's isotropic hyperfine couplings were a median of 22% from 9 measured ones. That missed our marks, but beat predicting no change between like cases."], "members": [{"member": "0.6 Å into the In₀.₅Ga₀.₅P from interface 1, the (001) interface of GaAs under In₀.₅Ga₀.₅P (at P105, which was bonded to three Ga and one In)", "note": "A cell of twice the area moves HSE06's energy of charge +2 by +0.21 eV and +1 by +0.17 eV, so the values aren't converged to better than that.", "HSE06": 2.73, "HISS": 2.72}, {"member": "3.5 Å into the In₀.₅Ga₀.₅P from interface 1, the (001) interface of GaAs under In₀.₅Ga₀.₅P (at P125, which was bonded to two Ga and two In)", "HSE06": 3.01, "HISS": 3.05}, {"member": "6.3 Å into the In₀.₅Ga₀.₅P from interface 1, the (001) interface of GaAs under In₀.₅Ga₀.₅P (at P137, which was bonded to two Ga and two In)", "HSE06": 3.01, "HISS": 3.04}], "agreement": {"margin": 0.05, "HISS against HSE06": {"on_each_member's_sign": {"agree": 3, "disagree": 0}, "on_each_pair's_order": {"agree": 2, "disagree": 0, "too_close_to_tell": 1}, "mean_difference": 0.02, "mean_absolute_difference_as_percent_of_the_mean_size": 0.9, "mean_absolute_difference_in_changes_between_members_as_percent_of_their_mean_size": 17.9}}}, {"quantity": "the formation energy of charge +1, in eV, with atoms exchanged with their elements and the Fermi level at the valence edge of GaAs", "methods_and_checks": ["Plane-wave PAW DFT, with waves that fade out about a cutoff of 510 eV and end at 561, the one k-point (¼, ¼, ¼) and 0.01 eV of Gaussian smearing. The meta-GGA r²SCAN and the screened hybrid HSE06 each relaxed all the atoms, at a fixed lattice. Each cell is a periodic stack of 200 to 350 atoms or so, and a charge's images are corrected for in a model of layered dielectrics. Each charge has the lowest form that a search found near that site with the charge kept at the defect. Where a level lies outside the stack's gap, one of its charges is only metastable, and may lie several eV over a form that gives its carrier to the bands. A layer's band edges are calculated apart, in the same functional on a k-mesh, and lined up by the potential at its inner atoms. They are the bulk material's, and lack a thin layer's confinement, though a monolayer's are those of the lone sheet. A crystal's have r²SCAN's shift from spin–orbit coupling, which nothing else has, and a glass's lie in the tails of its bands. Against 10 measured levels of dangling bonds at Si and SiC under SiO₂, HSE06 was 0.58 eV off on average (28% of the gap). That failed our check, as it did no better between like cases than predicting no change. On Si its +1/0 levels were on average 0.31 eV too low (28%), and its 0/−1 levels 0.13 eV too high (12%). On SiC those of a C adatom over a second-layer C, which may not be the measured centre, were 2.01 eV too high (62%). Against 46 measured levels of main-group defects in bulk crystals, placed in the middle of such stacks' channels, HSE06 gave a value for 43, and was 0.13 eV off on average (7% of the gap). That missed our marks, but beat predicting no change between like cases. Against 24 measured levels of transition metals placed likewise, HSE06 was 0.18 eV off on average (13% of the gap). That passed our check. Against 7 measured valence offsets of heterojunctions, HSE06 was 0.12 eV off on average (23% of their size). That missed our marks, but beat predicting no change between like cases. HSE06's isotropic hyperfine couplings were a median of 22% from 9 measured ones. That missed our marks, but beat predicting no change between like cases."], "members": [{"member": "0.6 Å into the In₀.₅Ga₀.₅P from interface 1, the (001) interface of GaAs under In₀.₅Ga₀.₅P (at P105, which was bonded to three Ga and one In)", "note": "A cell of twice the area moves HSE06's energy of charge +2 by +0.21 eV and +1 by +0.17 eV, so the values aren't converged to better than that.", "HSE06": 2.49, "HISS": 2.53, "r²SCAN": 2.44}, {"member": "3.5 Å into the In₀.₅Ga₀.₅P from interface 1, the (001) interface of GaAs under In₀.₅Ga₀.₅P (at P125, which was bonded to two Ga and two In)", "HSE06": 2.68, "HISS": 2.73, "r²SCAN": 2.64}, {"member": "6.3 Å into the In₀.₅Ga₀.₅P from interface 1, the (001) interface of GaAs under In₀.₅Ga₀.₅P (at P137, which was bonded to two Ga and two In)", "HSE06": 2.67, "HISS": 2.71, "r²SCAN": 2.63}], "agreement": {"margin": 0.05, "all methods": {"on_each_member's_sign": {"agree": 3, "disagree": 0}, "on_each_pair's_order": {"agree": 2, "disagree": 0, "too_close_to_tell": 1}}, "HISS against HSE06": {"on_each_member's_sign": {"agree": 3, "disagree": 0}, "on_each_pair's_order": {"agree": 2, "disagree": 0, "too_close_to_tell": 1}, "mean_difference": 0.0433, "mean_absolute_difference_as_percent_of_the_mean_size": 1.7, "mean_absolute_difference_in_changes_between_members_as_percent_of_their_mean_size": 5.3}, "r²SCAN against HSE06": {"on_each_member's_sign": {"agree": 3, "disagree": 0}, "on_each_pair's_order": {"agree": 2, "disagree": 0, "too_close_to_tell": 1}, "mean_difference": -0.0433, "mean_absolute_difference_as_percent_of_the_mean_size": 1.7, "mean_absolute_difference_in_changes_between_members_as_percent_of_their_mean_size": 5.3}}}, {"quantity": "the formation energy of charge 0, in eV, with atoms exchanged with their elements", "methods_and_checks": ["Plane-wave PAW DFT, with waves that fade out about a cutoff of 510 eV and end at 561, the one k-point (¼, ¼, ¼) and 0.01 eV of Gaussian smearing. The meta-GGA r²SCAN and the screened hybrid HSE06 each relaxed all the atoms, at a fixed lattice. Each cell is a periodic stack of 200 to 350 atoms or so, and a charge's images are corrected for in a model of layered dielectrics. Each charge has the lowest form that a search found near that site with the charge kept at the defect. Where a level lies outside the stack's gap, one of its charges is only metastable, and may lie several eV over a form that gives its carrier to the bands. A layer's band edges are calculated apart, in the same functional on a k-mesh, and lined up by the potential at its inner atoms. They are the bulk material's, and lack a thin layer's confinement, though a monolayer's are those of the lone sheet. A crystal's have r²SCAN's shift from spin–orbit coupling, which nothing else has, and a glass's lie in the tails of its bands. Against 10 measured levels of dangling bonds at Si and SiC under SiO₂, HSE06 was 0.58 eV off on average (28% of the gap). That failed our check, as it did no better between like cases than predicting no change. On Si its +1/0 levels were on average 0.31 eV too low (28%), and its 0/−1 levels 0.13 eV too high (12%). On SiC those of a C adatom over a second-layer C, which may not be the measured centre, were 2.01 eV too high (62%). Against 46 measured levels of main-group defects in bulk crystals, placed in the middle of such stacks' channels, HSE06 gave a value for 43, and was 0.13 eV off on average (7% of the gap). That missed our marks, but beat predicting no change between like cases. Against 24 measured levels of transition metals placed likewise, HSE06 was 0.18 eV off on average (13% of the gap). That passed our check. Against 7 measured valence offsets of heterojunctions, HSE06 was 0.12 eV off on average (23% of their size). That missed our marks, but beat predicting no change between like cases. HSE06's isotropic hyperfine couplings were a median of 22% from 9 measured ones. That missed our marks, but beat predicting no change between like cases."], "members": [{"member": "0.6 Å into the In₀.₅Ga₀.₅P from interface 1, the (001) interface of GaAs under In₀.₅Ga₀.₅P (at P105, which was bonded to three Ga and one In)", "note": "A cell of twice the area moves HSE06's energy of charge +2 by +0.21 eV and +1 by +0.17 eV, so the values aren't converged to better than that.", "HSE06": 2.5, "HISS": 2.62, "r²SCAN": 2.31}, {"member": "3.5 Å into the In₀.₅Ga₀.₅P from interface 1, the (001) interface of GaAs under In₀.₅Ga₀.₅P (at P125, which was bonded to two Ga and two In)", "HSE06": 2.63, "HISS": 2.79, "r²SCAN": 2.47}, {"member": "6.3 Å into the In₀.₅Ga₀.₅P from interface 1, the (001) interface of GaAs under In₀.₅Ga₀.₅P (at P137, which was bonded to two Ga and two In)", "HSE06": 2.57, "HISS": 2.73, "r²SCAN": 2.42}], "agreement": {"margin": 0.05, "all methods": {"on_each_member's_sign": {"agree": 3, "disagree": 0}, "on_each_pair's_order": {"agree": 2, "disagree": 0, "too_close_to_tell": 1}}, "HISS against HSE06": {"on_each_member's_sign": {"agree": 3, "disagree": 0}, "on_each_pair's_order": {"agree": 3, "disagree": 0}, "mean_difference": 0.147, "mean_absolute_difference_as_percent_of_the_mean_size": 5.7, "mean_absolute_difference_in_changes_between_members_as_percent_of_their_mean_size": 30.8}, "r²SCAN against HSE06": {"on_each_member's_sign": {"agree": 3, "disagree": 0}, "on_each_pair's_order": {"agree": 2, "disagree": 0, "too_close_to_tell": 1}, "mean_difference": -0.167, "mean_absolute_difference_as_percent_of_the_mean_size": 6.5, "mean_absolute_difference_in_changes_between_members_as_percent_of_their_mean_size": 30.8}}}, {"quantity": "the formation energy of charge −1, in eV, with atoms exchanged with their elements and the Fermi level at the valence edge of GaAs", "methods_and_checks": ["Plane-wave PAW DFT, with waves that fade out about a cutoff of 510 eV and end at 561, the one k-point (¼, ¼, ¼) and 0.01 eV of Gaussian smearing. The meta-GGA r²SCAN and the screened hybrid HSE06 each relaxed all the atoms, at a fixed lattice. Each cell is a periodic stack of 200 to 350 atoms or so, and a charge's images are corrected for in a model of layered dielectrics. Each charge has the lowest form that a search found near that site with the charge kept at the defect. Where a level lies outside the stack's gap, one of its charges is only metastable, and may lie several eV over a form that gives its carrier to the bands. A layer's band edges are calculated apart, in the same functional on a k-mesh, and lined up by the potential at its inner atoms. They are the bulk material's, and lack a thin layer's confinement, though a monolayer's are those of the lone sheet. A crystal's have r²SCAN's shift from spin–orbit coupling, which nothing else has, and a glass's lie in the tails of its bands. Against 10 measured levels of dangling bonds at Si and SiC under SiO₂, HSE06 was 0.58 eV off on average (28% of the gap). That failed our check, as it did no better between like cases than predicting no change. On Si its +1/0 levels were on average 0.31 eV too low (28%), and its 0/−1 levels 0.13 eV too high (12%). On SiC those of a C adatom over a second-layer C, which may not be the measured centre, were 2.01 eV too high (62%). Against 46 measured levels of main-group defects in bulk crystals, placed in the middle of such stacks' channels, HSE06 gave a value for 43, and was 0.13 eV off on average (7% of the gap). That missed our marks, but beat predicting no change between like cases. Against 24 measured levels of transition metals placed likewise, HSE06 was 0.18 eV off on average (13% of the gap). That passed our check. Against 7 measured valence offsets of heterojunctions, HSE06 was 0.12 eV off on average (23% of their size). That missed our marks, but beat predicting no change between like cases. HSE06's isotropic hyperfine couplings were a median of 22% from 9 measured ones. That missed our marks, but beat predicting no change between like cases."], "members": [{"member": "0.6 Å into the In₀.₅Ga₀.₅P from interface 1, the (001) interface of GaAs under In₀.₅Ga₀.₅P (at P105, which was bonded to three Ga and one In)", "note": "A cell of twice the area moves HSE06's energy of charge +2 by +0.21 eV and +1 by +0.17 eV, so the values aren't converged to better than that.", "HSE06": 2.99, "HISS": 3.23, "r²SCAN": 2.58}, {"member": "3.5 Å into the In₀.₅Ga₀.₅P from interface 1, the (001) interface of GaAs under In₀.₅Ga₀.₅P (at P125, which was bonded to two Ga and two In)", "HSE06": 3.13, "HISS": 3.38, "r²SCAN": 2.73}, {"member": "6.3 Å into the In₀.₅Ga₀.₅P from interface 1, the (001) interface of GaAs under In₀.₅Ga₀.₅P (at P137, which was bonded to two Ga and two In)", "HSE06": 3.11, "HISS": 3.36, "r²SCAN": 2.71}], "agreement": {"margin": 0.05, "all methods": {"on_each_member's_sign": {"agree": 3, "disagree": 0}, "on_each_pair's_order": {"agree": 2, "disagree": 0, "too_close_to_tell": 1}}, "HISS against HSE06": {"on_each_member's_sign": {"agree": 3, "disagree": 0}, "on_each_pair's_order": {"agree": 2, "disagree": 0, "too_close_to_tell": 1}, "mean_difference": 0.247, "mean_absolute_difference_as_percent_of_the_mean_size": 8.0, "mean_absolute_difference_in_changes_between_members_as_percent_of_their_mean_size": 7.1}, "r²SCAN against HSE06": {"on_each_member's_sign": {"agree": 3, "disagree": 0}, "on_each_pair's_order": {"agree": 2, "disagree": 0, "too_close_to_tell": 1}, "mean_difference": -0.403, "mean_absolute_difference_as_percent_of_the_mean_size": 13.1, "mean_absolute_difference_in_changes_between_members_as_percent_of_their_mean_size": 7.1}}}, {"quantity": "the formation energy of charge −2, in eV, with atoms exchanged with their elements and the Fermi level at the valence edge of GaAs", "methods_and_checks": ["Plane-wave PAW DFT, with waves that fade out about a cutoff of 510 eV and end at 561, the one k-point (¼, ¼, ¼) and 0.01 eV of Gaussian smearing. The meta-GGA r²SCAN and the screened hybrid HSE06 each relaxed all the atoms, at a fixed lattice. Each cell is a periodic stack of 200 to 350 atoms or so, and a charge's images are corrected for in a model of layered dielectrics. Each charge has the lowest form that a search found near that site with the charge kept at the defect. Where a level lies outside the stack's gap, one of its charges is only metastable, and may lie several eV over a form that gives its carrier to the bands. A layer's band edges are calculated apart, in the same functional on a k-mesh, and lined up by the potential at its inner atoms. They are the bulk material's, and lack a thin layer's confinement, though a monolayer's are those of the lone sheet. A crystal's have r²SCAN's shift from spin–orbit coupling, which nothing else has, and a glass's lie in the tails of its bands. Against 10 measured levels of dangling bonds at Si and SiC under SiO₂, HSE06 was 0.58 eV off on average (28% of the gap). That failed our check, as it did no better between like cases than predicting no change. On Si its +1/0 levels were on average 0.31 eV too low (28%), and its 0/−1 levels 0.13 eV too high (12%). On SiC those of a C adatom over a second-layer C, which may not be the measured centre, were 2.01 eV too high (62%). Against 46 measured levels of main-group defects in bulk crystals, placed in the middle of such stacks' channels, HSE06 gave a value for 43, and was 0.13 eV off on average (7% of the gap). That missed our marks, but beat predicting no change between like cases. Against 24 measured levels of transition metals placed likewise, HSE06 was 0.18 eV off on average (13% of the gap). That passed our check. Against 7 measured valence offsets of heterojunctions, HSE06 was 0.12 eV off on average (23% of their size). That missed our marks, but beat predicting no change between like cases. HSE06's isotropic hyperfine couplings were a median of 22% from 9 measured ones. That missed our marks, but beat predicting no change between like cases."], "members": [{"member": "0.6 Å into the In₀.₅Ga₀.₅P from interface 1, the (001) interface of GaAs under In₀.₅Ga₀.₅P (at P105, which was bonded to three Ga and one In)", "note": "A cell of twice the area moves HSE06's energy of charge +2 by +0.21 eV and +1 by +0.17 eV, so the values aren't converged to better than that.", "HSE06": 3.93, "HISS": 4.34, "r²SCAN": 3.31}, {"member": "3.5 Å into the In₀.₅Ga₀.₅P from interface 1, the (001) interface of GaAs under In₀.₅Ga₀.₅P (at P125, which was bonded to two Ga and two In)", "HSE06": 4.06, "HISS": 4.48, "r²SCAN": 3.44}, {"member": "6.3 Å into the In₀.₅Ga₀.₅P from interface 1, the (001) interface of GaAs under In₀.₅Ga₀.₅P (at P137, which was bonded to two Ga and two In)", "HSE06": 4.06, "HISS": 4.48, "r²SCAN": 3.45}], "agreement": {"margin": 0.05, "all methods": {"on_each_member's_sign": {"agree": 3, "disagree": 0}, "on_each_pair's_order": {"agree": 2, "disagree": 0, "too_close_to_tell": 1}}, "HISS against HSE06": {"on_each_member's_sign": {"agree": 3, "disagree": 0}, "on_each_pair's_order": {"agree": 2, "disagree": 0, "too_close_to_tell": 1}, "mean_difference": 0.417, "mean_absolute_difference_as_percent_of_the_mean_size": 10.4, "mean_absolute_difference_in_changes_between_members_as_percent_of_their_mean_size": 7.7}, "r²SCAN against HSE06": {"on_each_member's_sign": {"agree": 3, "disagree": 0}, "on_each_pair's_order": {"agree": 2, "disagree": 0, "too_close_to_tell": 1}, "mean_difference": -0.617, "mean_absolute_difference_as_percent_of_the_mean_size": 15.4, "mean_absolute_difference_in_changes_between_members_as_percent_of_their_mean_size": 7.7}}}]}